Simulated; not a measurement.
{"formula": "MgCO3", "space_group": "R-3c", "property": "the electronic and static permittivities, Born charges and optical vibrations at Γ", "method": {"name": "the dielectric response, starting from the crystal as relaxed in r²SCAN+rVV10", "program": "our DFT code", "run_in": "r²SCAN+rVV10", "as_run": ["Our DFT code calculated the response to a field by perturbation theory in r²SCAN, and the vibrations at Γ from displacements in r²SCAN+rVV10, for the relaxed crystal."], "by_quantity": ["birefringence: r²SCAN, of the electrons alone, at long wavelengths; in size", "electronic permittivity: r²SCAN", "refractive index: r²SCAN, of the electrons alone, at long wavelengths"], "in_general": "Perturbation theory gives the electronic permittivity and, except in most magnets, the Born charges. Where it can't take the ground state's functional, another stands in. Harmonic vibrations give the ions' part. Against measurements, r²SCAN's electronic permittivity was typically 5% off (HSE06's 2%), at worst 31% high or 66% low, and the top frequency 3%. Across 120 crystals, r²SCAN's static permittivity was typically 4% off below 20, and 21% above. Our DFT code gives the electrons' response and force constants. A repeat uses VASP. Our own scripts take slopes where runs give only forces or Berry phases, impose symmetry and sum rules, find the modes, and apply Gonze and Lee's formulas."}, "notes": ["Our DFT code calculated the response to a field by perturbation theory in r²SCAN, and the vibrations at Γ from displacements in r²SCAN+rVV10, for the relaxed crystal."], "structure": {"cell": {"a": 4.626, "c": 14.848}, "sites": [["Mg", "6b", 0, 0, 0], ["C", "6a", 0, 0, 0.25], ["O", "18e", 0.2776, 0, 0.25]], "relaxed_in": "r²SCAN+rVV10", "starting_structure": "a measured one from the Crystallography Open Database"}, "values": {"electronic_permittivity": "2.67 (in r²SCAN)", "static_permittivity": 6.4, "refractive_index": "1.635 (in r²SCAN)", "birefringence": "0.177 (in r²SCAN)", "lowest_optical_vibration_at_Γ_in_cm⁻¹": 224, "highest_vibration_at_Γ_without_the_longitudinal_shift_in_cm⁻¹": 1460, "highest_vibration_at_Γ_with_the_longitudinal_shift_in_cm⁻¹": 1609}, "notes_on_the_results": {"notes": ["Electronic permittivity ε∞, with the ions held: 2.86 in the plane of a and b and 2.29 along c, with a mean of 2.67. Well below the gap and above the vibrations, the mean gives a refractive index of 1.635, and the birefringence is 0.177, with the lower index for a field along c.", "Born charges in e, as means over directions: Mg +2.22, C +2.23 (principal values +0.54, +3.07 and +3.07), O −1.48 (principal values −2.38, −1.23 and −0.83).", "Static permittivity, with the ions free and the cell held: 6.95 in the plane of a and b and 5.37 along c, with a mean of 6.42. Of the 3.75 that the ions add to the mean, 1.44 comes from the vibration at 379 cm⁻¹ (kinetic energy 57% Mg and 38% O), 0.64 from that at 236 cm⁻¹ (66% O and 32% Mg) and 0.54 from that at 230 cm⁻¹ (82% O and 18% Mg). The polar vibrations' mean frequency, weighted by what each adds and taken over inverse squares, is 318 cm⁻¹.", "Optical vibrations at Γ, without the longitudinal shift, run from 224 to 1460 cm⁻¹, and number 27. The lowest one's kinetic energy is 82% O and 18% C, and the highest one's 75% C and 25% O. With the field that a long polar wave brings, the highest frequency in any direction is 1609 cm⁻¹."]}, "run_times": {"this_calculation": ["Our DFT code, r²SCAN+rVV10 finite-difference Γ-point phonons with their ground state (10 atoms, 100 k-points): 5.7 min on 16 vCPUs (Intel Xeon).", "Our DFT code, r²SCAN DFPT permittivity and Born charges with their ground state (10 atoms, 100 k-points): 65 s on 4 vCPUs (Intel Xeon).", "Together these used 95 vCPU-minutes."]}}